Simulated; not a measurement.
{"step": "AlCl2* → AlCl* + Cl*", "face": "D0₂₃-ZrAl₃(110)", "about": "Part of a network of reactions for the thermal atomic layer deposition of ZrAl3 on itself. The slab was cut from the crystal at rev-vdW-DF2's lattice (a = 4.007, c = 17.296 Å), and is 8.6 Å thick, with its lowest 57% of atoms held and Al outermost. In rev-vdW-DF2 it had the lowest surface energy of 26 endings of 5 low-index faces that aren't polar, each in its smallest cell, at chemical potentials midway between those of the film's equilibria with its two neighbouring solids. In rev-vdW-DF2's tests of this slab with Cl, CO and an adatom, a finer k-mesh than the energies' moved an energy of adsorption by up to 0.03 eV (1.9%), a wider cell (where the site was the same) by 0.01 eV (0.7%), and more held layers by 0.05 eV (3.6%), where the percentages are of those energies' mean size. The film is taken to be this form of the crystal, though it may grow in another, or be amorphous.", "method": "Plane-wave PAW DFT in our DFT code. rev-vdW-DF2 made the structures and vibrations, from starts that learned potentials proposed, and r²SCAN+rVV10, optB88-vdW and RPBE are single points on those structures. optB88-vdW is close kin to rev-vdW-DF2, so their agreement shows little, and RPBE has no dispersion, so it binds large fragments too weakly. A star marks what is adsorbed. Each fragment is alone in its cell on a clean face, where a film that grows is crowded and rough. Energies are electronic, with no zero-point energy unless they say so. The slab is Al66Zr18, with its lowest 48 atoms held, in a cell of 1.47 nm² by 25 Å, with a dipole correction. Its k-mesh is 2×2 shifted for structures and 3×3 shifted for energies, which are extrapolated from a Gaussian smearing of 0.2 eV. Each energy had a search for lower electronic states. rev-vdW-DF2's also tested for a magnet, and the other methods have spin only where it found one. Wavenumbers are with the slab held still, so by the reduced mass the stretch of a bond to one of its atoms is too low, by up to about half where that atom is much the lighter. Reactants and products are each at their lowest found, and apart, from runs that aren't among those timed here. Atoms count as bonded within 1.22 times the sum of their covalent radii plus 0.1 Å, and hollows of different stacking aren't told apart.", "search": "The learned potential PET-MAD began 18 scans and 40 guesses with the bonds half made, and refined the lowest, which it also tried at 24 other places. Another learned potential climbed from 32 copies of the lowest tops. DFT tried 2 of the lowest paths, and a lower one may exist. Moves between sites and conformers are taken to be faster than the step. One calculator jumped between all these structures, which is the likely cause of any warning on its trajectory's energy.", "known_errors": ["Against 15 barriers of small molecules on Ru, Rh, Ir and NiAl, derived from measurements (three are those of functionals that match molecular beams, one of them RPBE), the mean absolute error was 0.41 eV (46% of the mean size) in rev-vdW-DF2, 0.50 (55%) in r²SCAN+rVV10, 0.35 (39%) in optB88-vdW and 0.16 (18%) in RPBE. On average rev-vdW-DF2 put the 7 from the gas 0.56 eV (77%) too low, the 5 splittings on the surface 0.29 eV (31%) too low and the 3 recombinations 0.28 eV (22%) too high. In rev-vdW-DF2, 29 differences between them of over 0.2 eV (0.87 on average) were 58% off, and 86% had the right sign. So rev-vdW-DF2 missed our pass mark (0.2 eV and 25%, with differences under 50% off and 85% right in sign). RPBE met it. Trends between faces are barely tested. No measured case had a halogen, a precursor or a large ligand, or was on Mo or a silicide.", "In all 26 whole reactions that were checked against tabulated enthalpies (of metal halides, carbonyls and RuO₄), all four methods put the way from the gaseous precursor to the film too far uphill, by a mean 1.6 to 1.9 eV a molecule (47% to 57% of the mean size). Their spread doesn't show this error, and how it's shared among the steps is unknown.", "A random 162 steps were searched again on PET-MAD alone, about three times as hard and from another seed. In rev-vdW-DF2 its top was over 0.1 eV lower (about 14% of a typical barrier) in 24, and that much higher in 11. Only 10 of the lower ones were converged saddles that lead to the products, and those were at most 0.5 eV lower.", "As a test of the program alone, VASP made r²SCAN+rVV10 single points on the same structures for 1099 steps of smaller fragments without spin. Its barriers differed from our DFT code's by a mean 0.004 eV (0.6% of their mean size), and by at most 0.03."], "outcome": "The top is a saddle that was converged on DFT's forces, with a negative curvature along its mode. DFT relaxations from its two sides gave the structures before and after it. Those could stop at 0.05 eV/Å, so either may be a shelf and no true minimum.", "top_above_the_reactants_eV": {"rev-vdW-DF2": 0.26, "r²SCAN+rVV10": 0.29, "optB88-vdW": 0.26, "RPBE": 0.23, "range": "0.06 eV, 23% of their mean size (0.03 eV without RPBE)"}, "reaction_energy_eV": {"rev-vdW-DF2": 0.1, "r²SCAN+rVV10": 0.02, "optB88-vdW": 0.12, "RPBE": 0.02, "range": "0.10 eV, of values near zero (0.10 eV without RPBE)", "signs": "too near zero to tell"}, "rates": {"about": "By transition-state theory, at kT/h over the highest in free energy of the top and the two sides, with no tunnelling, diffusion or count of equivalent paths. Where two fragments meet, a constant is per site, and is to be multiplied by both coverages. The adsorbate's atoms vibrate harmonically on a rigid slab, with imaginary modes and those under 50 cm⁻¹ raised to that, which understates the entropy of what is loosely bound.", "°C": [200, 300, 400], "forward": {"rev-vdW-DF2_zero_point_change_to_the_top_eV": -0.01, "rev-vdW-DF2_prefactor_over_the_top_at_300_°C_per_s": "4.1e+12", "log10_rate_constant_per_s": {"rev-vdW-DF2": [9.9, 10.4, 10.8], "r²SCAN+rVV10": [9.6, 10.2, 10.6], "optB88-vdW": [9.9, 10.4, 10.7], "RPBE": [10.2, 10.7, 11.0], "range": [0.6, 0.5, 0.4], "range_without_RPBE": [0.3, 0.2, 0.2]}}, "backward": {"rev-vdW-DF2_zero_point_change_to_the_top_eV": -0.01, "rev-vdW-DF2_prefactor_over_the_top_at_300_°C_per_s": "3.6e+12", "log10_rate_constant_per_s": {"rev-vdW-DF2": [10.8, 11.2, 11.4], "r²SCAN+rVV10": [9.8, 10.3, 10.6], "optB88-vdW": [11.0, 11.3, 11.5], "RPBE": [10.4, 10.8, 11.0], "range": [1.2, 1.0, 0.9], "range_without_RPBE": [1.2, 1.0, 0.9]}}}, "in_rev-vdW-DF2": {"apart": {"AlCl2*": "Al to 4 Al and 1 Zr; Cl to 1 Al", "AlCl*": "Al to 5 Al", "Cl*": "Cl to 2 Al"}, "along_the_path": {"before": {"eV_against_the_top_on_the_structures_mesh": -0.24, "parting_Al1–Cl2_Å": 2.3, "bonded": "Al to 4 Al and 1 Zr; Cl to 1 Al"}, "top": {"eV_against_the_top_on_the_structures_mesh": 0.0, "parting_Al1–Cl2_Å": 3.08, "bonded": "Al to 4 Al and 1 Zr; Cl to 1 Al"}, "after": {"eV_against_the_top_on_the_structures_mesh": -0.16, "parting_Al1–Cl2_Å": 3.85, "bonded": "Al to 4 Al and 1 Zr; Cl to 2 Al"}}, "at_the_top": {"bonds_to_the_slab_Å": {"Al1–Zr(s)": [2.67], "Al1–Al(s)": [2.92, 2.96, 2.99, 2.99], "Cl2–Al(s)": [2.25]}, "own_bonds_Å": {"Al1–Cl3": 2.12}, "bader_charge_e": -0.97, "bader_charges_e": {"Al1": 0.66, "Cl2": -0.83, "Cl3": -0.8}, "work_function_eV": {"clean": 4.21, "with_it": 4.66}, "d_band_centre_of_the_bonded_atoms_when_clean_eV": 1.24, "largest_move_of_a_slab_atom_Å": 0.13, "wavenumbers_cm-1": "79i 33 55 62 101 153 171 261 529", "structure_Å": "Al1 0.00 0.00 1.19; Cl2 2.93 0.13 2.15; Cl3 -0.68 0.03 3.19; Zr(s) 0.12 -0.12 -1.47; Al(s) 2.61 -0.67 0.07; Al(s) 0.64 -2.68 0.03; Al(s) -2.54 0.43 -0.32; Al(s) -0.46 2.52 -0.30"}}, "run_times": ["a search for a fragment's poses with the learned potential PET-MAD (87 atoms): 612 s on 16 vCPUs (Intel Xeon).", "a search for a step's saddles with the learned potential PET-MAD (87 atoms): 599 s on 16 vCPUs (Intel Xeon).", "rev-vdW-DF2 search for a saddle and its ends in our DFT code, with the learned potential PET-MAD choosing the steps (87 atoms): 481 s on 16 vCPUs (Intel Xeon).", "rev-vdW-DF2 relaxation of a slab in our DFT code (84 atoms): 34 s on 16 vCPUs (Intel Xeon).", "rev-vdW-DF2 single point on a slab in our DFT code, with a search for lower electronic states, 3 runs (84 to 87 atoms): 63 to 296 s each on 16 vCPUs (AMD EPYC, Intel Xeon).", "r²SCAN+rVV10 single point on a slab in our DFT code, with a search for lower electronic states, 2 runs (84 to 87 atoms): 99 to 139 s each on 16 vCPUs (AMD EPYC, Intel Xeon).", "optB88-vdW single point on a slab in our DFT code, with a search for lower electronic states, 2 runs (84 to 87 atoms): 43 to 56 s each on 16 vCPUs (AMD EPYC).", "RPBE single point on a slab in our DFT code, with a search for lower electronic states, 2 runs (84 to 87 atoms): 31 to 36 s each on 16 vCPUs (AMD EPYC).", "searches for saddles and their ends with a learned potential, and not DFT (87 atoms): 6 s on one shared H100.", "rev-vdW-DF2 force constants of an adsorbate by finite differences in our DFT code (87 atoms): 293 s on 16 vCPUs (Intel Xeon)."]}